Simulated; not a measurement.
{"formula": "C14H14O2Se", "space_group": "P-1", "property": "Bader charges", "method": {"name": "r²SCAN+rVV10, with Bader's analysis of the density", "program": "our DFT code", "known_error": "In our tests on over 100 crystals, our DFT code's and VASP's mean charges of an element differed by 0.01 e in the median, and by about 0.3 e at most, in perchlorates, where our DFT code's match a calculation with all the electrons."}, "notes": ["Sites are numbered by element in the order of the structure's list, and are given only where an element's atoms differ by 0.05 e or more.", "A Bader charge is not an oxidation state: in a salt it's usually smaller, and in an alloy it also counts how the atoms share the space.", "Our own script averages the atoms' charges, and gives any maximum of the density on a bond between two like atoms of a non-metal or metalloid to those atoms.", "The remaining notes are on the crystal's structure and ground state.", "In a crystal of molecules, the gap in r²SCAN+rVV10 was typically 35 to 45% narrower than by G₀W₀ in our tests."], "structure": {"cell": {"a": 5.13, "b": 9.996, "c": 12.238, "alpha": 94.54, "beta": 93.14, "gamma": 100.96}, "sites": [["C", "2i", 0.0255, 0.2971, 0.4158], ["C", "2i", 0.0328, 0.4953, 0.7353], ["C", "2i", 0.0481, 0.9968, 0.1959], ["C", "2i", 0.0638, 0.1416, 0.8179], ["C", "2i", 0.0546, 0.7638, 0.2356], ["C", "2i", 0.0675, 0.3794, 0.7799], ["C", "2i", 0.1542, 0.6869, 0.8926], ["C", "2i", 0.1868, 0.2409, 0.4998], ["C", "2i", 0.2455, 0.5892, 0.8102], ["C", "2i", 0.2788, 0.0436, 0.264], ["C", "2i", 0.2919, 0.4547, 0.8607], ["C", "2i", 0.2891, 0.8123, 0.3032], ["C", "2i", 0.3704, 0.788, 0.9583], ["C", "2i", 0.399, 0.9509, 0.3178], ["H", "2i", 0.0423, 0.9312, 0.8472], ["H", "2i", 0.0846, 0.1389, 0.515], ["H", "2i", 0.2085, 0.3086, 0.5759], ["H", "2i", 0.2441, 0.1778, 0.8705], ["H", "2i", 0.2507, 0.45, 0.9473], ["H", "2i", 0.2973, 0.8281, 0.0336], ["H", "2i", 0.367, 0.1517, 0.2746], ["H", "2i", 0.3855, 0.2386, 0.4727], ["H", "2i", 0.3861, 0.7405, 0.3437], ["H", "2i", 0.42, 0.6398, 0.772], ["H", "2i", 0.4369, 0.8726, 0.9083], ["H", "2i", 0.4192, 0.0122, 0.6304], ["H", "2i", 0.49, 0.433, 0.8486], ["H", "2i", 0.4549, 0.2569, 0.026], ["O", "2i", 0.0813, 0.3177, 0.0947], ["O", "2i", 0.1968, 0.753, 0.6205], ["Se", "2i", 0.2209, 0.4707, 0.3707]], "relaxed_in": "r²SCAN+rVV10", "starting_structure": "a measured one from the Crystallography Open Database"}, "values": {"mean_charges_e": {"C": 0.09, "H": 0.06, "O": -1.2, "Se": 0.25}, "charges_of_unlike_sites_e": {"C1": 0.93, "C2": -0.27, "C3": -0.03, "C4": -0.04, "C5": -0.01, "C6": -0.02, "C7": 1.03, "C8": -0.06, "C9": 0.01, "C10": -0.05, "C11": -0.01, "C12": -0.05, "C13": -0.09, "C14": -0.04}, "mean_basin_volumes_Å3": {"C": 10.2, "H": 6.6, "O": 18.5, "Se": 29.8}}, "ground_state": {"method": "r²SCAN+rVV10", "program": "our DFT code", "energy_above_hull_meV_per_atom": 218, "magnetic_order": "none"}, "notes_on_the_results": {"notes": ["The remaining notes are on the crystal's structure and ground state.", "Its volume ends 6% smaller than in the measured structure from which it began. The calculation leaves out thermal and zero-point expansion."]}, "run_times": {"this_property": ["Our DFT code, r²SCAN+rVV10 single point with Bader charges (62 atoms, 72 k-points): 40 s on 16 vCPUs (AMD EPYC)."]}}